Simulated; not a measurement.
{"formula": "Y3Ag4SnS8", "space_group": "R-3m", "property": "electric field gradients and quadrupole couplings", "method": {"name": "r²SCAN", "program": "dft", "known_error": "In our tests on 74 crystals, 83 quadrupole couplings of various elements lay typically 10% from the measured ones, and within 25% four times in five, though small ones can be far off."}, "notes": ["The gradients are for atoms at rest. Vzz is the tensor's principal value of largest size. A coupling is the size of eQVzz/h, for the isotope's tabulated quadrupole moment Q (Stone, IAEA, INDC(NDS)-0833, 2021). A site's number counts its element's sites in the structure's order.", "Spin–orbit coupling is left out, which can move the gradients at and beside Sn. In our tests it moved some heavy elements' by next to nothing, and Bi's in Bi₂Se₃ by over half."], "caution": "Some of these results are doubtful; see the notes after them.", "values": {"sites": {"Ag1": {"Vzz_1e21_V_per_m2": 0.35, "asymmetry": 0.0}, "Ag2": {"Vzz_1e21_V_per_m2": -0.74, "asymmetry": 0.75}, "Y": {"Vzz_1e21_V_per_m2": 2.64, "asymmetry": 0.27}, "Sn": {"Vzz_1e21_V_per_m2": 0.73, "asymmetry": 0.0}, "S1": {"Vzz_1e21_V_per_m2": -0.58, "asymmetry": 0.0, "Vzz_axis": "along c", "isotope": "33S", "quadrupole_coupling_size_MHz": 0.969, "highest_NQR_line_MHz": 0.485}, "S2": {"Vzz_1e21_V_per_m2": 7.48, "asymmetry": 0.13, "Vzz_axis": "along its bonds to Ag and Sn", "isotope": "33S", "quadrupole_coupling_size_MHz": 12.6, "highest_NQR_line_MHz": 6.3}}}, "structure": {"cell": {"a": 7.967, "c": 18.53}, "sites": [["Ag", "3a", 0, 0, 0], ["Ag", "9e", 0.5, 0, 0], ["Y", "9d", 0.5, 0, 0.5], ["Sn", "3b", 0, 0, 0.5], ["S", "6c", 0, 0, 0.2466], ["S", "18h", 0.1655, 0.8345, 0.581]], "relaxed_in": "r²SCAN", "starting_structure": "a calculated one from the Alexandria database"}, "ground_state": {"method": "r²SCAN", "program": "dft", "energy_above_hull_meV_per_atom": 43, "magnetic_order": "none"}, "notes_on_the_results": {"notes": ["By Löwdin's projections, S1's p orbital along the axis of Vzz holds 1.65 electrons, and the two across it 1.63 each on average; S2's p orbital along the axis of Vzz holds 1.50 electrons, and the two across it 1.68 each on average. These counts move charge from anions to cations, so they compare only between sites with like neighbours, and to about 0.03 electron. In our tests an imbalance of under 0.2 electron followed the gradient poorly.", "At Ag1, Ag2, Y and Sn, a coarser mesh of k-points may change the gradient by up to a quarter, or by 0.04 × 10²¹ V/m² where it is small.", "The remaining notes are on the crystal's structure and ground state.", "The ground state's Fermi level lies about 0.7 eV below a gap of about 1.0 eV, with 1 hole between them for every 16 atoms."]}, "run_times": {"this_property": ["r²SCAN single point with electric field gradients, 2 runs (16 atoms): 17 s (7×7×7 k-mesh) and 23 s (676 k-points) on 16 vCPUs (Intel Xeon).", "r²SCAN single point (16 atoms, 9×9×9 k-mesh): 28 s on 16 vCPUs (Intel Xeon).", "Together these used 18 vCPU-minutes."]}}